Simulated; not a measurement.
{"formula": "ZnCrTi(PO4)3", "space_group": "R3c", "property": "electric field gradients and quadrupole couplings", "method": {"name": "r²SCAN+U (U = 1 eV on Cr and 1.4 eV on Ti)", "program": "dft", "known_error": "In our tests on 74 crystals, none a known magnet or with a U, 83 quadrupole couplings lay typically 10% from the measured ones, but small ones can be far off, and in four salts with nearly degenerate d orbitals Fe's Mössbauer splittings were mostly 1.6 to 3 times too large."}, "notes": ["The gradients are for atoms at rest. Vzz is the tensor's principal value of largest size. A coupling is the size of eQVzz/h, for the isotope's tabulated quadrupole moment Q (Stone, IAEA, INDC(NDS)-0833, 2021). A site's number counts its element's sites in the structure's order.", "The gradients are those of the magnetic state, whose order, uneven filling of the orbitals or slight distortion can give a site a gradient or an asymmetry that the structure's symmetry forbids. Where it makes a site's atoms differ, the largest is given. An NQR line leaves out the hyperfine field of that order, which would split it.", "The remaining notes are on the crystal's structure and ground state.", "In our tests on oxides, the gap in r²SCAN with a U missed measured ones by 0.5 eV on average, and was about as often too wide as too narrow.", "r²SCAN+U can choose the wrong magnetic order, or give one to a crystal that really has none."], "caution": "Some of these results are doubtful; see the notes after them.", "structure": {"cell": {"a": 8.516, "c": 20.511}, "sites": [["Zn", "6a", 0, 0, 0.0003], ["Cr", "6a", 0, 0, 0.1399], ["Ti", "6a", 0, 0, 0.3549], ["P", "18b", 0.0003, 0.2936, 0.2476], ["O", "18b", 0.0051, 0.1925, 0.3093], ["O", "18b", 0.0209, 0.1835, 0.9232], ["O", "18b", 0.1412, 0.4685, 0.8537], ["O", "18b", 0.1668, 0.4852, 0.2417]], "relaxed_in": "r²SCAN+U (U = 1 eV on Cr and 1.4 eV on Ti)", "starting_structure": "a calculated one from the Materials Project"}, "values": {"sites": {"Zn": {"Vzz_1e21_V_per_m2": -2.42, "asymmetry": 0.0, "Vzz_axis": "along c", "isotope": "67Zn", "quadrupole_coupling_size_MHz": 7.14, "highest_NQR_line_MHz": 2.14}, "Cr": {"Vzz_1e21_V_per_m2": 0.69, "asymmetry": 0.0, "isotope": "53Cr", "quadrupole_coupling_size_MHz": 2.51, "highest_NQR_line_MHz": 1.26}, "Ti": {"Vzz_1e21_V_per_m2": 0.39, "asymmetry": 0.0, "isotope": "49Ti", "quadrupole_coupling_size_MHz": 2.31, "highest_NQR_line_MHz": 0.495}, "P": {"Vzz_1e21_V_per_m2": 1.82, "asymmetry": 1.0}, "O1": {"Vzz_1e21_V_per_m2": 9.76, "asymmetry": 0.07, "isotope": "17O", "quadrupole_coupling_size_MHz": 6.04, "highest_NQR_line_MHz": 1.81}, "O2": {"Vzz_1e21_V_per_m2": 9.6, "asymmetry": 0.73, "isotope": "17O", "quadrupole_coupling_size_MHz": 5.94, "highest_NQR_line_MHz": 1.64}, "O3": {"Vzz_1e21_V_per_m2": 10.6, "asymmetry": 0.17, "isotope": "17O", "quadrupole_coupling_size_MHz": 6.55, "highest_NQR_line_MHz": 1.95}, "O4": {"Vzz_1e21_V_per_m2": 9.88, "asymmetry": 0.81, "isotope": "17O", "quadrupole_coupling_size_MHz": 6.12, "highest_NQR_line_MHz": 1.67}}}, "ground_state": {"method": "r²SCAN+U", "program": "dft", "energy_above_hull_meV_per_atom": 8, "magnetic_order": "ferromagnetic", "kind_of_order_is_decided_in_this_method": false}, "notes_on_the_results": {"notes": ["Where the asymmetry is near 1, Vzz's sign and axis say little.", "The remaining notes are on the crystal's structure and ground state.", "The magnetic order is undecided, since the lowest states are too close to rank with confidence.", "The gap depends on the order: in r²SCAN+U and on the same k-points, another state, with opposed spins and no net moment, has a gap that is 0.08 eV wider."]}, "run_times": {"this_property": ["r²SCAN+U single point with electric field gradients (36 atoms, 128 k-points, spin-polarised): 59 s on 16 vCPUs (AMD EPYC)."]}}